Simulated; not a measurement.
{"formula": "MoSi2", "space_group": "P6_222", "property": "a dopant's or impurity's charge states, levels and formation energy", "of": {"defect": "interstitial Ru"}, "series": ["Guests between the atoms in MoSi2 (P6_222)", "Ru between the atoms in different crystals"], "results": {"r²SCAN": {"method": {"name": "r²SCAN supercell at one k-point, searched from several starting structures in PBEsol, corrected for its size, and set against HSE06's band edges, with the energies of the states that are stable or nearly so from a larger supercell of 162 atoms at four k-points", "program": "VASP 6.6.1 for the supercells and the alignment of the band edges, and our DFT code for the host's permittivities, gap in HSE06 and competing phases, with our own scripts for the search, the relaxations and the size correction", "known_error": "As it's run here, against 10 measured levels of interstitials (all in Si or Ge), this method was 0.08 eV off on average, or 7% of the gap (18% at worst), where guessing mid-gap is 27% off. Any that it didn't find in the gap (2) count as at its edge. That passed our mark. As it's run here, against 33 measured levels of 4d and 5d metals on a site (21 in Si or Ge), this method was 0.18 eV off on average, or 14% of the gap (35% at worst), and mostly too high, where guessing mid-gap is 26% off. Any that it didn't find in the gap (5) count as at its edge. That passed our mark. For impurities of all sorts it missed our pass mark in Ge, since it lacked over a fifth of the levels and it often mistook the change from one guest to another: 29 levels were 24% of the gap off on average, and mostly too high. The tests of the method as it's run here weren't blind: the calculation, and our rules for which values count, were refined after results on those cases had been seen, though nothing was fitted to them. Formation energies were checked only for 8 interstitial 3d metals in Si, and were 0.43 eV (16%) from measured ones on average, and mostly too low.", "formation_energies": "They are VASP's, all lowered by 0.23 eV, which is our DFT code's difference from it on single points at a charge of −2, each with its own elements. That is because VASP's PAW files here are lighter."}, "values": {"host_band_gap_in_HSE06_eV": 0.54, "stable_charges": [0, -1, -2], "transition_levels": [{"charges": "0/-1", "rests_on": "a hydrogen-like model with r²SCAN's band mass", "above_valence_band_eV": 0.0, "below_conduction_band_eV": 0.54, "kind": "shallow acceptor"}, {"charges": "-1/-2", "rests_on": "a hydrogen-like model with r²SCAN's band mass", "above_valence_band_eV": 0.01, "below_conduction_band_eV": 0.53, "kind": "shallow acceptor"}], "formation_energy_with_fermi_level_at_valence_band_top_eV": {"0": 6.03, "-1": 6.03, "-2": 6.04, "-4": 7.38}, "formation_energy_with_fermi_level_in_mid_gap_eV": 5.5, "growth_for_these_energies": {"favours_the_defect": "most", "chemical_potentials_from_elements_at_0_K_eV": {"Ru": -0.83}, "in_equilibrium_with": ["solid Mo₅Si₃ from the Materials Project", "solid RuSi from the Materials Project"]}}, "bader_charges": {"method": "Bader's partition of r²SCAN's density in our DFT code, on VASP's structures and spins, in units of e. They are usually much smaller than formal charges.", "doubt": "For this defect, or for many in silicon, our DFT code warned of the partition, or left some electrons in basins without a nucleus. So all these charges may be far off.", "by_the_cell's_charge": {"−2": {"guest": -2.75, "nearest_neighbours": [{"element": "Si", "count": 4, "mean_charge": 0.56, "in_the_perfect_crystal": -0.09}]}}}, "second_code": {"method": "Our DFT code repeated the stable states in r²SCAN as single points on VASP's structures and spins, with its own PAW files and its own energies of the elements. It then searched each for a lower electronic state, with the spin free and the atoms held. The structures, the band edges, any change in a larger supercell and any hydrogen-like estimate are taken from the first calculation, so those aren't checked.", "formation_energy_from_the_elements_in_mid_gap": {"VASP_eV": 4.9, "dft_eV": 4.67, "difference_as_percent": -4.6}, "search_by_charge": {"−2": "It found no state more than 0.05 eV lower."}}}, "HSE06": {"method": {"name": "HSE06 supercell at one k-point, with the atoms relaxed from where r²SCAN left them after a search in PBEsol, and corrected for its size, with r²SCAN's changes of energy in a larger supercell of 162 atoms at four k-points", "program": "Our DFT code, after the semilocal runs in VASP 6.6.1, with our own scripts for the search, the relaxations and the size correction", "known_error": "As it's run here, against 9 measured levels of interstitials (all in Si or Ge), this method was 0.13 eV off on average, or 12% of the gap (28% at worst), where guessing mid-gap is 26% off. Any that it didn't find in the gap (2) count as at its edge. That missed our pass mark, since it lacked over a fifth of the levels. It gave no value for 1 more. As it's run here, against 33 measured levels of 4d and 5d metals on a site (21 in Si or Ge), this method was 0.12 eV off on average, or 10% of the gap (32% at worst), and mostly too high, where guessing mid-gap is 26% off. Any that it didn't find in the gap (6) count as at its edge. That passed our mark. For impurities of all sorts it missed our pass mark in Ge, since it lacked over a fifth of the levels and it often mistook the change from one guest to another: 30 levels were 24% of the gap off on average, and mostly too high. The tests of the method as it's run here weren't blind: the calculation, and our rules for which values count, were refined after results on those cases had been seen, though nothing was fitted to them."}, "values": {"host_band_gap_eV": 0.54, "stable_charges": [0, -1, -2], "transition_levels": [{"charges": "0/-1", "rests_on": "a hydrogen-like model with r²SCAN's band mass", "above_valence_band_eV": 0.0, "below_conduction_band_eV": 0.54, "kind": "shallow acceptor"}, {"charges": "-1/-2", "rests_on": "a hydrogen-like model with r²SCAN's band mass", "above_valence_band_eV": 0.0, "below_conduction_band_eV": 0.54, "kind": "shallow acceptor"}]}}, "DD-RSH-CAM": {"method": {"name": "DD-RSH-CAM supercell at one k-point, with the atoms relaxed from where r²SCAN left them after a search in PBEsol, and corrected for its size, with r²SCAN's changes of energy in a larger supercell of 162 atoms at four k-points", "program": "Our DFT code, after the semilocal runs in VASP 6.6.1, with our own scripts for the search, the relaxations and the size correction", "known_error": "As it's run here, against 9 measured levels of interstitials (all in Si or Ge), this method was 0.23 eV off on average, or 20% of the gap (54% at worst), and mostly too high, where guessing mid-gap is 26% off. Any that it didn't find in the gap (2) count as at its edge. That missed our pass mark, since it lacked over a fifth of the levels. It gave no value for 1 more. As it's run here, against 31 measured levels of 4d and 5d metals on a site (21 in Si or Ge), this method was 0.17 eV off on average, or 13% of the gap (32% at worst), and mostly too high, where guessing mid-gap is 25% off. Any that it didn't find in the gap (6) count as at its edge. That passed our mark. It gave no value for 2 more. For impurities of all sorts it missed our pass mark in Ge, since it lacked over a fifth of the levels and it often mistook the change from one guest to another: 30 levels were 23% of the gap off on average, and mostly too high. The tests of the method as it's run here weren't blind: the calculation, and our rules for which values count, were refined after results on those cases had been seen, though nothing was fitted to them."}, "values": {"host_band_gap_eV": 0.36, "stable_charges": [0, -1, -2], "transition_levels": [{"charges": "0/-1", "rests_on": "a hydrogen-like model with r²SCAN's band mass", "above_valence_band_eV": 0.0, "below_conduction_band_eV": 0.36, "kind": "shallow acceptor"}, {"charges": "-1/-2", "rests_on": "a hydrogen-like model with r²SCAN's band mass", "above_valence_band_eV": 0.0, "below_conduction_band_eV": 0.36, "kind": "shallow acceptor"}]}}}, "agreement": "The functionals r²SCAN, HSE06 and DD-RSH-CAM agree that this defect can turn negative (an acceptor level), and that it is stable at a charge of 0, −1 and −2. A level counts here however deep it is, and needn't dope the crystal. Of the levels that can be compared, (−1/−2) differs most: r²SCAN, HSE06 and DD-RSH-CAM make it shallow by the same hydrogen-like model, and differ by 2% of the gap. These results aren't independent: the hybrids start from r²SCAN's structures and spins, or from each other's, and try no other charge, and r²SCAN takes HSE06's band edges.", "formation_energy_from_the_elements_in_mid_gap": {"about": "The guest comes from its element at 0 K, and any atom that it replaces returns to its own, so no compound limits their chemical potentials. The Fermi level is in the middle of HSE06's gap, and each method has its own lowest charge there. The elements have r²SCAN's structures and magnetic orders in each method, but for weak moments and moves worth under 0.05 eV, and any change that r²SCAN found in a larger supercell is added in each. Unless it's noted otherwise, the r²SCAN and rev-vdW-DF2 values are VASP's, shifted by our DFT code's difference from it on single points in r²SCAN. The HSE06 value comes from the same code and supercells as its levels, with no dispersion forces. The rev-vdW-DF2 value comes from single points in VASP on r²SCAN's structures and spins, at each charge within 0.5 eV of the lowest in r²SCAN. HSE06's and rev-vdW-DF2's formation energies haven't been checked against measurements. HSE06's value rests on elemental Ru, and a hybrid is poorly suited to a metal with partly filled d bands. The shift of VASP's values is 0.23 eV downwards.", "r²SCAN": {"program": "VASP, shifted towards our DFT code", "charge": -2, "energy_eV": 4.67}, "HSE06": {"program": "our DFT code", "charge": -2, "energy_eV": 4.1, "by_charge_with_fermi_level_at_valence_band_top_eV": {"−2": 4.63}}, "rev-vdW-DF2": {"program": "VASP, shifted towards our DFT code", "charge": -2, "energy_eV": 4.63}, "agreement": {"on_the_sign": "they agree", "spread_eV": 0.57, "spread_as_percent_of_the_mean_size": 13}}, "explaining_quantities": {"about": "These are for the first supercell, and the charges that came out stable, except those whose energy is only an estimate. Each functional relaxes from the last one's structure, and stops once it's predicted to gain under 8 meV more (16 in r²SCAN, after its first step), so distances may be a few hundredths of an Å off its own minimum, or still the last one's. One k-point can split bonds that should be equal, by as much as 6% for a soft centre in a narrow gap, and so a splitting of that size doesn't show a real distortion. A guest's move off its site may be false too. Orbitals are Kohn–Sham ones at the supercell's one k-point, which misses the band edges, and count from that functional's own valence-band top with no correction for the cell's charge, so they aren't transition levels. The nearest atoms needn't all be bonded.", "host_band_edges_on_r²SCAN's_structure_with_the_mean_potentials_aligned": {"r²SCAN": {"valence_band_top_eV": 0.0, "conduction_band_bottom_eV": 0.16}, "HSE06": {"valence_band_top_eV": -0.21, "conduction_band_bottom_eV": 0.32}}, "host_static_permittivity_in_r²SCAN_principal_values": [47.0, 55.0, 55.0], "r²SCAN": {"moments_and_shares": "within VASP's atomic spheres", "by_charge": {"-2": {"nearest_atoms_Å": {"Si": [2.13, 2.13, 2.13, 2.13]}, "largest_move_of_a_host_atom_Å": 0.48, "the_cell's_moment_μB": 0, "highest_filled_orbital": {"eV": -0.31, "percent_on_the_guest": 3}, "lowest_empty_orbital": {"eV": 0.48, "percent_on_the_guest": 2}}}}, "HSE06": {"moments_and_shares": "Hirshfeld's and Voronoi's, in our DFT code", "by_charge": {"-2": {"nearest_atoms_Å": {"Si": [2.11, 2.11, 2.12, 2.12]}, "largest_move_of_a_host_atom_Å": 0.46, "the_cell's_moment_μB": 0, "highest_filled_orbital": {"eV": -0.37, "percent_on_the_guest": 1}, "lowest_empty_orbital": {"eV": 0.84, "percent_on_the_guest": 1}}}}, "DD-RSH-CAM": {"moments_and_shares": "Hirshfeld's and Voronoi's, in our DFT code", "by_charge": {"-2": {"nearest_atoms_Å": {"Si": [2.11, 2.12, 2.12, 2.12]}, "largest_move_of_a_host_atom_Å": 0.46, "the_cell's_moment_μB": 0, "highest_filled_orbital": {"eV": -0.35, "percent_on_the_guest": 1}, "lowest_empty_orbital": {"eV": 0.64, "percent_on_the_guest": 1}}}}}, "structure": {"host": {"relaxed_in": "r²SCAN", "relaxed_by": "our DFT code", "cell": {"a": 4.584, "c": 6.577}, "sites": [["Mo", "3c", 0.5, 0, 0], ["Si", "6i", 0.1639, 0.3278, 0]], "starting_structure": "a calculated one from the Materials Project"}, "defect_in_r²SCAN": {"supercell_vectors_Å": [[0.0, -7.94, -6.577], [0.0, -7.94, 6.577], [-9.168, 0.0, -6.577]], "the_16_nearest_atoms_from_the_guest_by_charge_Å": {"-2": [["Si", -1.5, -0.65, -1.36], ["Si", 0.18, -1.62, 1.37], ["Si", 1.51, 0.62, -1.37], ["Si", -0.2, 1.61, 1.38], ["Mo", -1.28, 2.06, -1.18], ["Mo", -2.42, 0.06, 1.19], ["Mo", 2.43, -0.08, 1.19], ["Mo", 1.27, -2.08, -1.18], ["Si", -1.12, 0.69, -3.33], ["Si", 1.12, -0.71, -3.33], ["Si", 1.16, -0.64, 3.34], ["Si", -1.17, 0.62, 3.34], ["Si", 1.12, 3.25, -1.07], ["Si", 2.27, 2.6, 1.09], ["Si", -1.13, -3.27, -1.07], ["Si", -2.27, -2.62, 1.09]]}}}, "notes": {"on all the methods": ["Charges from +4 to −4 were calculated, in a supercell of 72 atoms whose images lie 10.3 Å apart. There, at one mean-value k-point, away from Γ, VASP relaxed 80 defect structures with PBEsol, and then, with r²SCAN, the best at each charge that the defect held. A relaxation stops, often at its first step in the second functional, once it is predicted to gain under 4 meV more in the first or 8 meV in the second (16 after its first step), and that gain is counted. One that runs out of steps may have up to 50 meV left. The size correction (after Kumagai and Oba) uses a static permittivity of 47 to 55 by axis. That permittivity may not be converged. Of the structures in PBEsol, 36 began from random places, at charges of −2, −3 and −4, and one of these came to no usable end. Where PBEsol left other forms near the best there, the lowest few were relaxed in r²SCAN too. Last, six in PBEsol began from the best structure of a nearby charge. That stage, with its finds carried to nearby charges, lowered the first supercell's own state by 0.06 eV at −2, 0.07 eV at −3 and 0.05 eV at −4.", "Only its likeliest places and some random ones were calculated, so a lower one may have been missed.", "A guest that takes a host atom's site, and leaves that atom between the others, can count as this defect too, but the search often misses such forms. The values aren't compared with those of the two as separate defects, which may cost less.", "Only the nearest neighbours are listed, so longer bonds may be left out.", "Every value leaves out spin–orbit coupling, which in r²SCAN hardly changes the host's gap.", "The host was relaxed with its symmetry kept. On a coarser k-mesh that both codes took, VASP's gap with the supercell's PAW files differs from our DFT code's in HSE06 by +0.002 eV (+0.4%), and in DD-RSH-CAM by −0.005 eV (−1.4%).", "DD-RSH-CAM's share of exact exchange comes from the electronic permittivity in r²SCAN, and wasn't made self-consistent. Fitted to the screening in the random-phase approximation on r²SCAN's bands, its inverse range is 1.50 Å⁻¹.", "The search can still miss a lower structure. In 91 settled defects of a random sample, twelve further random starting structures at each charge that they held lowered the least energy at some Fermi level by over 0.1 eV in 11, in r²SCAN's first supercell. The median of those falls was 0.4 eV (17% of the gap), and the largest 1.9 eV. Counting unstable charges too, 27 of 424 states fell by over 0.1 eV. This record's values include no such further random structures.", "At a charge of −2, −3 and −4, the stage with random starts replaced the search's earlier state, for a gain of under 0.5 eV. That earlier state didn't go on to any larger supercell or hybrid, where it could be the lower. ", "To scale any error here, 0.1 eV is 19% of this crystal's gap in HSE06. The tests and other runs of ours that the methods' notes cite mostly used earlier builds of the programs."], "on r²SCAN": ["Aligned by the mean electrostatic potential, HSE06's valence-band top lies 0.21 eV below r²SCAN's, and its conduction-band bottom 0.16 eV above r²SCAN's, whose gap is 0.16 eV with the supercell's settings. Unless it is said below, a deep level stays put while those edges move, so its depth changes by that edge's shift.", "With r²SCAN, VASP also relaxed the states that are stable or nearly so in a larger supercell, of 162 atoms whose images lie 13.2 Å apart, and corrected them likewise. That changed their energies by −0.04 eV at −2 and −0.06 eV at −4. In that cell they and the perfect crystal were last relaxed with four k-points in place of one, which by itself changed their energies by up to 0.02 eV. The results include those changes, while the structures are the first cell's. Any other charge takes the change of the nearest one that was repeated. Counting from the valence-band top, the first cell alone gave (0/−1) shallow, under 0.01 eV from the valence-band top by a hydrogen-like model; (−1/−2) shallow, under 0.01 eV from the valence-band top by a hydrogen-like model.", "The level (0/−1) is shallow: no deeper state of its hole was found by a search that began in PBEsol, and a hydrogen-like model with a calculated band mass of 0.49 free-electron masses binds it by under 0.01 eV. The level (−1/−2) is shallow: no deeper state of its hole was found by a search that began in PBEsol, and a hydrogen-like model with a calculated band mass of 0.49 free-electron masses binds it by under 0.01 eV.", "At a charge of −2, it has 4 Si at 2.13 Å.", "From its element at 0 K, whatever else that would form, it costs 0.83 eV less.", "Where Ru has a partly filled d or f shell, its levels are less sure, since r²SCAN misplaces such a shell.", "With the Fermi level at the valence-band top, the formation energy is 8.96 eV at a charge of +4, 8.62 eV at +3, 8.30 eV at +2 and 8.52 eV at +1. By these runs those charges are never stable, and in a larger cell the defect may not keep them.", "The chemical potentials rest on energies at 0 K in r²SCAN, by our DFT code, of the elements, the host and any competing phases, each relaxed within its symmetry and searched for lower magnetic states in small cells. Those phases were picked from lists of known and predicted crystals by earlier calculations and learned potentials' estimates, so one may have been missed. Unmeasured cells that seem to be only the host with a little of the guest weren't counted."], "on HSE06": ["Our DFT code then relaxed the perfect cell and ten of the defect's structures in HSE06, on the same lattice. The perfect cell's atoms hardly moved. The valence-band top and the gap of 0.54 eV are HSE06's by our DFT code for the crystal's own cell, whose atoms were relaxed likewise, but on a k-mesh and with its symmetry kept. That hardly changed the gap.", "At each structure's end our DFT code searched for a lower electronic state, with the net spin free. The atoms were held in that search, so it can miss a state that is lower only once they have moved. For the states that count it found none more than 0.03 eV lower.", "With r²SCAN, VASP also relaxed the states that are stable or nearly so in a larger supercell, of 162 atoms whose images lie 13.2 Å apart, and corrected them likewise. That changed their energies by −0.04 eV at −2 and −0.06 eV at −4. In that cell they and the perfect crystal were last relaxed with four k-points in place of one, which by itself changed their energies by up to 0.02 eV. HSE06 wasn't run in that cell, and its energies at those charges are given the same changes. Any other charge takes the change of the nearest one that was repeated.", "As the Fermi level rises through the gap, the defect's charge goes from 0 to −1, then −2. (0/−1) is shallow: no deeper state of its hole was found, and a hydrogen-like model with a calculated band mass of 0.49 free-electron masses binds it by under 0.01 eV. (−1/−2) is shallow: no deeper state of its hole was found, and a hydrogen-like model with a calculated band mass of 0.49 free-electron masses binds it by under 0.01 eV. No positive state was found to be stable in the gap.", "Counting from the valence-band top, the study from r²SCAN's energies, in the same gap, has (0/−1) shallow, under 0.01 eV from the valence-band top by a hydrogen-like model; (−1/−2) shallow, under 0.01 eV from the valence-band top by a hydrogen-like model.", "At a charge of −2, it has 4 Si at 2.12 Å.", "At a charge of 0 it can rearrange, but the best such structure that was found misses being stable by 0.79 eV where it comes nearest: it has 4 Si at 2.08 to 2.19 Å.", "The defect's own relaxation in HSE06 gained 0.02 eV at +4, 0.02 eV at +3, 0.01 eV at +2, 0.34 eV at +1, 0.03 eV at 0, 0.02 eV at −1, 0.02 eV at −2 and 0.03 eV at −4.", "Where Ru has a partly filled d or f shell, its levels are less sure, since its starting structures and spins come from semilocal functionals, and a hybrid too can misplace such a shell.", "These further numbers aren't settled. Another state at a charge of −1 isn't counted, since some of the charge is in a band. A state at a charge of −3 isn't counted, since a carrier is held only weakly or loosely, and a distortion that wasn't calculated might trap it. If they are counted, then by HSE06's own states, at +4, +3, +2, +1, 0, −1, −2, −3 and −4, (−1/−2) lies 0.19 eV inside the valence band, and the uncounted state at a charge of −3 misses being stable by 0.18 eV. The energy of so spread an electron depends on the cell. At its one k-point, the perfect crystal's lowest empty level lies 0.42 eV above the conduction-band bottom, and the electron gains up to 0.14 eV by exchange with itself. The energy of so spread a hole depends on the cell. At its one k-point, the perfect crystal's highest filled level lies 0.36 eV below the valence-band top, and the hole gains up to 0.14 eV by exchange with itself.", "A shallow level's depth isn't the hybrid's own, since the model takes the mass and permittivity that the study in r²SCAN used."], "on DD-RSH-CAM": ["Our DFT code then relaxed the perfect cell and ten of the defect's structures in DD-RSH-CAM, on the same lattice. The perfect cell's atoms hardly moved. The valence-band top and the gap of 0.36 eV are DD-RSH-CAM's by our DFT code for the crystal's own cell, whose atoms were relaxed likewise, but on a k-mesh and with its symmetry kept. That hardly changed the gap. DD-RSH-CAM's share of exact exchange falls from 100% at short range to 4% at long range, which is the inverse of the crystal's electronic permittivity, and is half way between at 0.3 Å. Where a band edge is made of d levels whose shell isn't full, DD-RSH-CAM's gap can be far too wide: by 1 to 3 eV in the monoxides from MnO to NiO (Liu et al., 2020, J. Phys.: Condens. Matter 32, 015502). In our tests it is 0.7 eV too wide in TiO₂, whose shell is empty, and in LiCoO₂, whose cobalt has no moment, it is 6.5 eV where HSE06 gives 4.2.", "At each structure's end our DFT code searched for a lower electronic state, with the net spin free. The atoms were held in that search, so it can miss a state that is lower only once they have moved. For the states that count it found none more than 0.03 eV lower.", "With r²SCAN, VASP also relaxed the states that are stable or nearly so in a larger supercell, of 162 atoms whose images lie 13.2 Å apart, and corrected them likewise. That changed their energies by −0.04 eV at −2 and −0.06 eV at −4. In that cell they and the perfect crystal were last relaxed with four k-points in place of one, which by itself changed their energies by up to 0.02 eV. DD-RSH-CAM wasn't run in that cell, and its energies at those charges are given the same changes. Any other charge takes the change of the nearest one that was repeated.", "As the Fermi level rises through the gap, the defect's charge goes from 0 to −1, then −2. (0/−1) is shallow: no deeper state of its hole was found, and a hydrogen-like model with a calculated band mass of 0.49 free-electron masses binds it by under 0.01 eV. (−1/−2) is shallow: no deeper state of its hole was found, and a hydrogen-like model with a calculated band mass of 0.49 free-electron masses binds it by under 0.01 eV. No positive state was found to be stable in the gap.", "Counting from the valence-band top, the study from r²SCAN's energies, in HSE06's gap of 0.5 eV, has (0/−1) shallow, under 0.01 eV from the valence-band top by a hydrogen-like model; (−1/−2) shallow, under 0.01 eV from the valence-band top by a hydrogen-like model.", "At a charge of −2, it has 4 Si at 2.12 Å.", "The defect's own relaxation in DD-RSH-CAM gained 0.02 eV at +4, 0.02 eV at +3, 0.02 eV at +2, 0.02 eV at +1, 0.02 eV at 0, 0.02 eV at −1, 0.02 eV at −2 and 0.02 eV at −4.", "Where Ru has a partly filled d or f shell, its levels are less sure, since its starting structures and spins come from semilocal functionals, and a hybrid too can misplace such a shell.", "These further numbers aren't settled. Another state at a charge of −1 isn't counted, since some of the charge is in a band. A state at a charge of −3 isn't counted, since a carrier is held only weakly or loosely, and a distortion that wasn't calculated might trap it. If they are counted, then by DD-RSH-CAM's own states, at +4, +3, +2, +1, 0, −1, −2, −3 and −4, (−1/−2) lies 0.24 eV inside the valence band, and the uncounted state at a charge of −3 misses being stable by 0.22 eV. The energy of so spread an electron depends on the cell. At its one k-point, the perfect crystal's lowest empty level lies 0.40 eV above the conduction-band bottom, and the electron gains up to 0.08 eV by exchange with itself. The energy of so spread a hole depends on the cell. At its one k-point, the perfect crystal's highest filled level lies 0.36 eV below the valence-band top, and the hole gains up to 0.08 eV by exchange with itself.", "A shallow level's depth isn't the hybrid's own, since the model takes the mass and permittivity that the study in r²SCAN used."]}, "run_times": ["HSE06 single point, with a search for lower states, in our DFT code (72 atoms): 545 s on 8 vCPUs (Intel Xeon).", "HSE06 relaxation, with a search for lower states, in our DFT code, 11 runs (72 to 73 atoms): 228 to 1,710 s each on 8 vCPUs (Intel Xeon).", "HSE06 band edges of the host in our DFT code, 2 runs (9 atoms): 13 to 14 s each on 16 vCPUs (Intel Xeon).", "HSE06 relaxation of the host's own cell in our DFT code (9 atoms): 14 s on 8 vCPUs (AMD EPYC).", "DD-RSH-CAM single point, with a search for lower states, in our DFT code (72 atoms): 745 s on 8 vCPUs (Intel Xeon).", "DD-RSH-CAM relaxation, with a search for lower states, in our DFT code, 11 runs (72 to 73 atoms): 112 to 1,965 s each on 8 vCPUs (AMD EPYC, Intel Xeon).", "DD-RSH-CAM band edges of the host in our DFT code, 2 runs (9 atoms): 20 s each on 16 vCPUs (Intel Xeon).", "DD-RSH-CAM relaxation of the host's own cell in our DFT code (9 atoms): 30 s on 8 vCPUs (Intel Xeon).", "HSE06 single point of a reference in our DFT code (2 atoms): 35 s on 8 vCPUs (AMD EPYC).", "r²SCAN single point, with a search for lower states, in our DFT code, 2 runs (72 to 73 atoms): 38 to 75 s each on 8 vCPUs (AMD EPYC, Intel Xeon).", "r²SCAN single point of a reference in our DFT code (2 atoms): 6 s on 8 vCPUs (AMD EPYC)."]}